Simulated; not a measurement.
{"material": "A free film of antipolar orthorhombic (Pbca) ZrO2 with (010) faces, 4 layers of cations thick, at its crystal's own lattice, bare", "series": ["A free film of ZrO2 with faces that come from the fluorite cube's {100}, 4 layers of cations thick, at its crystal's own lattice, bare. What changes is the phase and its face.", "A free film of antipolar orthorhombic (Pbca) ZrO2 with (010) faces, at its crystal's own lattice, bare. What changes is the thickness.", "A free film of a compound in the phase antipolar orthorhombic (Pbca) with (010) faces, 4 layers of cations thick, at its crystal's own lattice, bare. What changes is the compound."], "method": "Plane-wave PAW DFT in VASP 6.6.1, with static nuclei and a 600 eV cutoff, on a neutral periodic film of Zr16O32 with 14 Å of vacuum and a dipole correction. It was cut from the crystal's r²SCAN+rVV10 structure (indexed on a cell of 10.068, 5.263 and 5.085 Å at 90.0°, 90.0° and 90.0°), with a face of 5.085 × 10.068 Å at 90.0°. Energies are on a 2×1 k-mesh that is shifted off Γ. Levels are on a 2×2 one with Γ, which can miss a band's edge, and so are HSE06's energies, as differences from r²SCAN+rVV10's. One-shot HSE06 is HSE06's energy and levels on r²SCAN+rVV10's orbitals, without self-consistency. There is no vibrational energy, substrate or electrode. The learned potential PET-MAD, with an electrostatic term of ours, relaxed 1349 arrangements of a face on 4 cuts of the crystal, with the inside held, and then 63 whole films. It also relaxed 18 starts made from the forms that like films take at another thickness or strain, in a smaller cell or in a like compound. With steps from PET-MAD, r²SCAN+rVV10 relaxed 3 structures, and this is the lowest that keeps the phase. The others ended +0.19 and -1.29 eV from it. No larger cell was searched, and no other phase unless this film or a like one fell into it. Every atom was free, with no symmetry. The other functionals' values are single points on that structure and on its crystal's. By our own marks, a film keeps its phase if at most a twentieth of its middle layers' bonds break, as few are new, and as vectors they lie within 0.35 Å of the crystal's on average. A bond that moves by over 1.2 Å counts as broken.", "known_errors": ["r²SCAN+rVV10's bare surface energies, as means over Wulff shapes, against 17 measured on oxides, nearly all by calorimetry on powders: 28% off on average (our mark is 25%), and 7 are too large in size; the changes between them are 79% off (mark 50%), and 37 of 49 go the right way. This missed our marks. The measurements disagree too: monoclinic ZrO2 has 3.45 J/m² by its heat of solution (Radha et al., 2009), and 1.93 by that of adsorbing water (Drazin and Castro, 2015).", "r²SCAN+rVV10's shifts of the outer atoms, against 18 from diffraction on TiO2, Al2O3, MgO and ZnO: 64% off on average (our mark is 40%), and 12 are too large in size; 16 of 18 have the right sign. This missed our marks.", "The crystals' ionisation energies in HSE06, one-shot or self-consistent, against 9 from photoemission on oxides and GaN: 7% off on average (our mark is 10%), and 3 are too large in size; the changes between them are 71% off (mark 50%), and 24 of 27 go the right way. This missed our marks.", "A search with twice the effort, from another seed, found a lower form, by over 0.02 J/m², in 0 of 40 bare films that keep their phase. The largest gain was 0.00 J/m², or 0% of their mean surface energy.", "The records give the forms so found, but a film with no such start may have missed as much.", "In PBEsol, Quantum ESPRESSO's energies for each area differ from VASP's by 1.1% on average, in 82 of our bare films.", "On average over the 319 of our bare ZrO2 films that had both, one-shot HSE06 differs from self-consistent HSE06 by 0.2% in the energy for each area, +0.05 eV (+0.6%) in the ionisation energy and +0.12 eV (+2.4%) in the gap."], "doubts": ["Some of these results are doubtful; see the notes after them."], "thickness_at_the_crystal's_density_nm": 1.05, "r²SCAN+rVV10_phase": "Of the 84 bonds that its middle has as cut, it has broken 0, and it has made 4 new. As vectors they lie 0.34 Å from the crystal's. The coordination there is 6.7. So it keeps its phase. It is only metastable, as another film that was found lies 1.29 eV a cell (81 meV per cation) lower in r²SCAN+rVV10, at the same lattice. Of the 84 bonds that that one's middle has as cut, it has broken 8, and it has made 9 new. As vectors they lie 0.69 Å from the crystal's. The coordination there is 5.5. So it has left its phase, as it was cut. Of the compound's crystals that we calculated, each turned and strained to fit, the nearest to its middle is tetragonal (P4₂/nmc), with the atoms a root-mean-square 0.07 Å off, and the next is cubic P-43m (the rhombohedral R3m phase before any strain), at 0.22 Å.", "energies": {"about": "The film's energy over that of its crystal, for the area of its two faces, so it's their mean.", "surface_energy_J_per_m2": {"r²SCAN+rVV10": 1.934, "r²SCAN": 1.684, "PBEsol": 1.541, "LDA": 1.763, "one-shot HSE06": 1.511, "spread_as_percent_of_the_main_value": 22}, "the_compound's_usual_phase": "monoclinic (P2₁/c)", "the_film's_energy_over_that_phase's_crystal_meV_per_cation": {"r²SCAN+rVV10": 793.8, "r²SCAN": 712.5, "PBEsol": 656.6, "LDA": 730.7, "one-shot HSE06": 658.1}, "its_own_crystal's_part_of_that_meV_per_cation": {"r²SCAN+rVV10": 21.0, "r²SCAN": 39.8, "PBEsol": 41.0, "LDA": 26.4, "one-shot HSE06": 54.5}}, "r²SCAN+rVV10_stress": {"about": "The film's stress beyond its crystal's, as the mean of its two faces. It's positive where a face would shrink, and x is along the cell's first axis.", "surface_stress_N_per_m": {"xx": -2.21, "yy": -4.42, "xy": 0.0}}, "levels_eV": {"the_top's_vacuum_over_the_bottom's": {"r²SCAN+rVV10": 0.0, "r²SCAN": 0.0, "PBEsol": 0.0, "LDA": 0.0}, "about_the_edges": "Against the vacuum beside each face. The film's own edges are its last filled and first empty levels, wherever in the film they lie. The crystal's edges are those of the bulk, placed by the mean potential at the middle layers' cations, so they leave out surface states and confinement.", "the_film's_own_edges": {"r²SCAN+rVV10": {"top": {"ionisation_energy": 8.16, "electron_affinity": 4.47}, "bottom": {"ionisation_energy": 8.16, "electron_affinity": 4.47}, "gap": 3.69}, "one-shot HSE06": {"top": {"ionisation_energy": 8.93, "electron_affinity": 4.0}, "bottom": {"ionisation_energy": 8.93, "electron_affinity": 4.0}, "gap": 4.93}}, "the_crystal's_edges": {"r²SCAN+rVV10": {"top": {"ionisation_energy": 8.87, "electron_affinity": 4.52}, "bottom": {"ionisation_energy": 8.88, "electron_affinity": 4.52}, "gap": 4.36}, "one-shot HSE06": {"top": {"ionisation_energy": 9.63, "electron_affinity": 4.05}, "bottom": {"ionisation_energy": 9.63, "electron_affinity": 4.05}, "gap": 5.57}}, "a_triplet's_energy_over_this_state_in_r²SCAN+rVV10": "about 4.1. "}, "r²SCAN+rVV10_structure": {"about": "Coordinations are Hoppe's effective ones, with their weighted bond lengths. An anion's charge is Bader's, with its hydrogens'. A face's anions are those down to 1.2 Å under its outer layer of cations.", "space_group_within_0.05_A": "Pca2_1", "its_cut_leaves_two_like_faces": true, "the_crystal": {"coordination": 6.8, "bond_A": 2.151, "bader_charge_e": 2.68, "anions": ["8 O on 3 cations at 2.12 Å, -1.33 e", "8 O on 4 cations at 2.19 Å, -1.35 e"]}, "layers_of_cations_from_the_top": {"coordination": [5.2, 6.7, 6.7, 5.2], "bond_A": [2.064, 2.138, 2.138, 2.064], "bader_charge_e": [2.59, 2.68, 2.68, 2.59]}, "spacings_between_them_A": [2.514, 2.659, 2.514], "their_changes_from_the_crystal's_percent": [-4.5, 1.1, -4.5], "each_face's_anions_and_any_foreign_ones_inside": {"top": ["4 O on 2 cations at 1.96 Å, -1.22 e", "2 O on 3 cations at 2.10 Å, -1.34 e", "2 O on 4 cations at 2.26 Å, -1.38 e"], "bottom": ["4 O on 2 cations at 1.96 Å, -1.22 e", "2 O on 3 cations at 2.10 Å, -1.34 e", "2 O on 4 cations at 2.26 Å, -1.38 e"]}, "cell_A": [[5.085, 0.0, 0.0], [0.0, 10.068, 0.0], [0.0, 0.0, 23.9]], "fractional_positions": {"O": "0.5132 0.9880 0.7076; 0.9838 0.4881 0.7076; 0.9830 0.2132 0.7056; 0.5139 0.7132 0.7056; 0.4382 0.2179 0.6331; 0.0586 0.7179 0.6330; 0.0263 0.9805 0.6186; 0.4706 0.4805 0.6185; 0.9684 0.4832 0.5994; 0.5285 0.9833 0.5994; 0.5610 0.7346 0.5936; 0.9357 0.2346 0.5936; 0.3719 0.2831 0.5230; 0.1249 0.7831 0.5230; 0.0080 0.0234 0.5023; 0.4887 0.5233 0.5023; 0.9887 0.5233 0.4977; 0.5080 0.0233 0.4977; 0.6250 0.7831 0.4770; 0.8718 0.2831 0.4770; 0.4357 0.2344 0.4064; 0.0612 0.7344 0.4064; 0.0284 0.9831 0.4006; 0.4686 0.4830 0.4006; 0.9708 0.4802 0.3815; 0.5264 0.9803 0.3815; 0.5587 0.7177 0.3670; 0.9383 0.2177 0.3669; 0.0137 0.7127 0.2945; 0.4834 0.2128 0.2945; 0.4836 0.4876 0.2924; 0.0137 0.9875 0.2924", "Zr": "0.7420 0.1024 0.6632; 0.7548 0.6024 0.6632; 0.1459 0.3511 0.6584; 0.3510 0.8511 0.6584; 0.2548 0.1119 0.5649; 0.2419 0.6119 0.5649; 0.7732 0.8819 0.5463; 0.7236 0.3819 0.5463; 0.2732 0.8819 0.4537; 0.2236 0.3819 0.4537; 0.7420 0.6118 0.4351; 0.7549 0.1118 0.4351; 0.8512 0.8508 0.3416; 0.6460 0.3508 0.3416; 0.2549 0.6021 0.3368; 0.2422 0.1021 0.3368"}}, "notes_on_the_results": {"doubts": ["Any faces with which it leaves its phase are passed over, so its faces needn't be those that it has at other thicknesses.", "No barrier towards the lower film was calculated, so this one may only rest on a shoulder on the way there."]}, "run_times": ["a crystal's r²SCAN+rVV10 relaxation in VASP, with steps from PET-MAD, 10 runs (12 to 24 atoms): 274 to 1,537 s each on 16 vCPUs (AMD EPYC, Intel Xeon).", "a search of the faces with the learned potential PET-MAD, 5 runs (48 atoms): 207 to 711 s each on 16 vCPUs (AMD EPYC, Intel Xeon).", "a film's r²SCAN+rVV10 relaxation in VASP, with steps from PET-MAD, 3 runs (48 atoms): 341 to 528 s each on 16 vCPUs (AMD EPYC).", "relaxations with the learned potential PET-MAD, 3 runs (48 atoms): 43 to 86 s each on 8 vCPUs (AMD EPYC, Intel Xeon).", "a film's single points in VASP, in r²SCAN+rVV10, r²SCAN, PBEsol and the LDA, with Bader's charges by critic2 (48 atoms): 1,183 s on 16 vCPUs (Intel Xeon).", "a film's r²SCAN+rVV10 single point in VASP, as a triplet (48 atoms): 1,775 s on 16 vCPUs (AMD EPYC).", "a film's one-shot HSE06 single point in VASP, after one in r²SCAN+rVV10 (48 atoms): 862 s on 16 vCPUs (AMD EPYC).", "a crystal's single points in VASP, in r²SCAN+rVV10, r²SCAN, PBEsol and the LDA, with Bader's charges by critic2 (24 atoms): 484 s on 8 vCPUs (AMD EPYC).", "a crystal's one-shot HSE06 single point in VASP, after one in r²SCAN+rVV10, 2 runs (24 atoms): 330 to 355 s each on 16 vCPUs (AMD EPYC).", "a crystal's single points in VASP, in r²SCAN+rVV10, r²SCAN, PBEsol and the LDA, with Bader's charges by critic2, 2 runs (12 to 24 atoms): 179 to 523 s each on 16 vCPUs (AMD EPYC).", "a crystal's one-shot HSE06 single point in VASP, after one in r²SCAN+rVV10 (12 atoms): 197 s on 8 vCPUs (AMD EPYC).", "a crystal's r²SCAN+rVV10 relaxation in VASP, with steps from PET-MAD, 2 runs (12 atoms): 330 to 446 s each on 8 vCPUs (Intel Xeon)."]}